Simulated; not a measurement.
{"formula": "LaCrFe11", "space_group": "Imm2", "property": "magnetocrystalline anisotropy and orbital moments", "method": {"name": "r²SCAN with spin–orbit coupling, in the projected form, by second variation, summed by tetrahedra, without the spins' canting", "program": "dft", "known_error": "On 20 ferromagnetic metals in our tests, given their measured structures and orders, it had the measured easy direction for 16 and the anisotropy constant within a factor of two for 10, but another order can reverse its sign. r²SCAN has no unique form for spins that can tilt. On 60 random magnets with small cells, in the DFT code but with smearing, older PAW data and coarser k-meshes, the spin–orbit part in its multicollinear form, which we trust less, differed from the projected form's by a median of 21%, and had the other sign for 6."}, "notes": ["The anisotropy field is 2K/M, the magnetic hardness is √(K/μ₀M²), and the bound on the energy product is for a coercivity as large as that field.", "The anisotropy is for 0 K, and includes the dipolar energy. We haven't tested the orbital moments against measurements.", "The remaining notes are on the crystal's structure and ground state.", "r²SCAN puts the magnetic metals Cr, Fe and Co too low in energy beside many of their compounds, so one that has been made can seem unstable, most of all where that element is among its competing phases.", "r²SCAN can give a metal moments that are too large, or that the real one lacks, and can choose the wrong order."], "structure": {"cell": {"a": 4.797, "b": 8.587, "c": 8.708}, "sites": [["La", "2a", 0, 0, 0], ["Cr", "2a", 0, 0, 0.3698], ["Fe", "2a", 0, 0, 0.6436], ["Fe", "2b", 0, 0.5, 0.2677], ["Fe", "2b", 0, 0.5, 0.7431], ["Fe", "4d", 0, 0.2778, 0.5092], ["Fe", "4d", 0, 0.359, 0.0092], ["Fe", "8e", 0.248, 0.2487, 0.7555]], "relaxed_in": "r²SCAN", "starting_structure": "a guess, made by putting other elements into another crystal's structure, and relaxing or resizing it with learned potentials"}, "values": {"anisotropy_constant_MJ_per_m3": 0.2, "anisotropy_energy_meV_per_magnetic_atom": 0.019, "easy_axis": "c", "hard_axis": "a", "direction_is_clear_of_the_k_point_error": true, "anisotropy_field_T": 0.32, "magnetic_hardness_parameter": 0.31, "bound_on_the_energy_product_kJ_per_m3": 325, "spin_magnetisation_T": 1.61, "orbital_moments_μB": {"spins along c": {"La": -0.013, "Cr": -0.021, "Fe1": 0.047, "Fe2": 0.042, "Fe3": 0.045, "Fe4": 0.038, "Fe5": 0.047, "Fe6": 0.044}, "spins along b": {"La": -0.016, "Cr": -0.024, "Fe1": 0.042, "Fe2": 0.04, "Fe3": 0.044, "Fe4": 0.048, "Fe5": 0.042, "Fe6": 0.042}}}, "ground_state": {"method": "r²SCAN", "program": "dft", "energy_above_hull_meV_per_atom": 85, "magnetic_order": "ferrimagnetic"}, "notes_on_the_results": {"notes": ["In the calculated order, spins are opposed in all of the Cr–Fe1 pairs at 2.38 Å and in none of the Fe6–Fe6 pairs at 2.42 Å. An element's sites are numbered as they come in the structure. The real crystal's pattern can be another.", "Spin–orbit coupling is added to the collinear state by second variation. In r²SCAN the spin moments within atomic spheres are La −0.34, Cr −3.01, Fe1 2.87, Fe2 2.83, Fe3 2.76, Fe4 2.88, Fe5 2.93, Fe6 2.63 μB. The magnetic atoms are taken to be those of Cr, Fe1, Fe2, Fe3, Fe4, Fe5 and Fe6.", "The easiest direction is c. Spins along b cost 0.0189 meV per magnetic atom more, and along a, the hardest, 0.0823. The barrier between the first two is K = 0.202 MJ/m³, to within about 0.032 from the k-points and how they are summed.", "In meV per magnetic atom, the energy along b less that along c is made of +0.0069 from spin–orbit coupling in second variation with smearing, −0.0028 from removing the smearing and +0.0148 from the dipolar fields between the atoms (without a sample's shape). Half the change in each element's spin–orbit energy is La −0.0002, Cr +0.0040, Fe +0.0041. That splits what two elements cause together equally between them, and would add up to the first part if second order were exact.", "Orbital moments are means over a site's atoms, projected on orthogonalised (Löwdin) atomic orbitals, in second variation, and positive where parallel to the atom's spin.", "The dipolar part is summed over the spin density of the run without spin–orbit coupling. It leaves out each atom's field on itself, taking an atom to be all the points that lie nearest to it. With touching spheres as the atoms, it would be +0.0152 meV per magnetic atom, in place of +0.0148.", "In its projected form, r²SCAN sees the spin density only along the direction that is being tested, so a tilt of the spins away from that direction has no exchange field. Symmetry lets the spins cant when they lie along some of these directions. The projected form leaves out the energy of that canting, which can exceed the whole anisotropy, and reverse its sign.", "The finest k-mesh has 2,592 points. The directions' energies are summed on it by tetrahedra, which have no smearing but converge more slowly with the k-mesh. The density, the spin and orbital moments and the elements' shares have a Gaussian smearing of 0.1 eV. The PAW data and the cutoff, of 561 eV, are the defaults of the DFT code."]}, "run_times": {"this_property": ["r²SCAN single point (13 atoms, 324 k-points, spin-polarised): 56 s on 8 vCPUs (Intel Xeon).", "NumPy and SciPy, dipolar sum over the spin density: 5 s on 8 vCPUs (Intel Xeon).", "r²SCAN single point with force-theorem magnetic anisotropy, continued from the converged state (13 atoms, 324 k-points, 2,592-point k-mesh for the non-self-consistent bands, spin-polarised): 10 min on 8 vCPUs (Intel Xeon).", "Together these used 88 vCPU-minutes."]}}